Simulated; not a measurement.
{"formula": "SrUO4", "space_group": "Pbcm", "property": "relaxed structure and formation energy", "method": {"name": "r²SCAN", "program": "dft", "known_error": "On compounds of Pa to Cm in our tests, with or without rVV10, it missed over 50 measured formation enthalpies by 0.07 to 0.08 eV per atom and 147 volumes by 2.2% on average."}, "notes": ["A learned potential took the relaxation's first steps, and DFT finished it. No distortion of lower symmetry was looked for, except any that an order of spins or orbitals brings, so the crystal may be unstable against one.", "The values with spin–orbit coupling rest on a further run, with no atom moved. All the others leave it out. With Pa to Cm we haven't tested the coupling's effect on the formation energy against measurement, and it can differ much between functionals and between programs.", "The hull is built from a list of measured and predicted phases of these elements, in the same method. Most of those were relaxed by a learned potential and then loosely by DFT, which in a few left the potential's cell as it was.", "In our tests the cohesive energies of Th to Cm missed by up to 1 eV per atom.", "A label such as O1 counts that element's sites, in the structure's order.", "The formation energy is relative to fcc Sr (ferromagnetic in r²SCAN, unlike the real metal; the moments lower that metal by about 8 meV per Sr atom), α-U and O₂ molecules.", "A real form can lie above another if it is made at high pressure or temperature. DFT can also misrank two forms, as r²SCAN puts rutile above anatase, and hcp Co above bcc.", "Uranium has no stable isotope, so this crystal is radioactive.", "Where empty 5f levels set the gap, that in r²SCAN can be far narrower than a hybrid functional's, and we haven't tested it against measurement.", "With spin–orbit coupling a gap in r²SCAN is usually too narrow, so it needn't be nearer the real one than the gap without."], "values": {"formation_energy_eV_per_atom": -3.432, "energy_above_hull_meV_per_atom": 19, "cohesive_energy_eV_per_atom": 6.54, "band_gap_eV": 2.34, "gap_is_direct": true, "least_direct_gap_eV": 2.34, "density_g_per_cm3": 7.22, "volume_Å3_per_atom": 14.94, "magnetic_order": "none", "formation_energy_with_spin_orbit_eV_per_atom": -3.469, "band_gap_with_spin_orbit_eV": 1.84, "least_direct_gap_with_spin_orbit_eV": 1.84, "dimensions_of_bonding": 3, "is_polar": false, "nearest_neighbours_Å": {"U–O": 1.9, "Sr–O": 2.5}, "neighbours": {"Sr": "10 O at 2.50 to 3.26 Å [1 more O at 3.64 Å]", "U": "6 O (2 at 1.90, 2 at 2.19 and 2 at 2.21 Å, the nearest two 180° apart) [UO₆ octahedron, uneven bonds, angles 86 to 94°]", "O1": "2 U at 2.21 Å (129° apart) and 2 Sr at 2.68 Å", "O2": "2 U at 2.19 Å (137° apart) and 2 Sr at 2.50 and 3.26 Å", "O3": "1 U at 1.90 Å and 3 Sr (1 at 2.55, 1 at 2.80 and 1 at 3.10 Å)"}, "shortest_distances_of_other_pairs_Å": {"Sr–U": 3.69, "U–U": 3.99, "Sr–Sr": 4.0}, "lowest_mixture_of_other_formulas": [{"formula": "Sr5U5O19", "space_group": "P1", "share_of_atoms": 0.967, "formation_energy_eV_per_atom": -3.503, "structure_is_from": "the Materials Project"}, {"formula": "O2", "space_group": "C2/m", "share_of_atoms": 0.033, "formation_energy_eV_per_atom": -0.028, "structure_is_from": "the Materials Project"}], "energy_above_that_mixture_meV_per_atom": -45}, "measured": ["The measured enthalpy of formation is −3.429 eV per atom, taken here to be of the form with space group Pbcm (quoted by Guo et al., Dalton Transactions, 2016).", "A measured enthalpy of formation is usually for about 298 K, and from the elements in their standard states. It includes zero-point motion and the heat that the compound and its elements take up from 0 K, which a calculated formation energy leaves out.", "Measured: formation enthalpy -469.9 kcal/mol, or -3.396 eV/atom (β, 298 K, solution calorimetry).", "Measured: formation enthalpy -1990.8 kJ/mol (β (orthorhombic), 298.15 K, solution calorimetry).", "Measured: formation enthalpy -1985 kJ/mol (calorimetry)."], "structure": {"cell": {"a": 5.515, "b": 7.978, "c": 8.148}, "sites": [["Sr", "4d", 0.4773, 0.1989, 0.25], ["U", "4a", 0, 0, 0], ["O", "4c", 0.1717, 0.25, 0], ["O", "4d", 0.1373, 0.5335, 0.25], ["O", "8e", 0.3009, 0.5808, 0.5798]], "relaxed_in": "r²SCAN", "before_relaxation": {"source": "a calculated one from the Materials Project", "space_group": "Pbcm", "cell": {"a": 5.531, "b": 7.97, "c": 8.134}, "sites": [["Sr", "4d", 0.4787, 0.197, 0.25], ["U", "4a", 0, 0, 0], ["O", "4c", 0.1696, 0.25, 0], ["O", "4d", 0.1341, 0.5336, 0.25], ["O", "8e", 0.3023, 0.5809, 0.5793]]}}, "notes_on_the_results": {"notes": ["Through its 10 O, Sr shares faces with 4 Sr, edges with 2 Sr and 6 U, and corners with 2 U. Through its 6 O, U shares edges with 6 Sr, and corners with 2 Sr and 4 U (U–O–U 129 to 137°).", "The crystal lies 19 meV per atom above another structure of this formula, one from the Materials Project in space group R-3m. That structure has a formation energy of −3.451 eV per atom and 13.7 Å³ per atom, and is listed with 6 atoms in its primitive cell. On its own mesh of k-points, that structure's gap is 2.3 eV in r²SCAN.", "The relaxed crystal is itself among the listed phases, one from the Materials Project, and the Materials Project or the COD lists a sample in its space group.", "No moments survive from a start with parallel spins.", "The band gap is direct, at the zone-boundary point k = (0.5, 0, 0). Here k is in the reciprocal axes of the conventional cell."]}, "run_times": {"relaxation_and_ground_state": ["r²SCAN single point, 3 runs (24 atoms): from 24 s (16 k-points) to 50 s (120 k-points) on 4 vCPUs, summing to 1.8 min.", "r²SCAN relaxation (24 atoms, 24 k-points, 7 steps): 2.7 min on 4 vCPUs (Intel Xeon Platinum 8259CL).", "r²SCAN single point with band energies, 2 runs (24 atoms, 24 k-points): 16 s (bands at 4 k-points) and 49 s (bands at 55 k-points) on 4 vCPUs (Intel Xeon 6975P-C).", "r²SCAN+SOC single point with band energies (24 atoms, 16 k-points, bands at 11 k-points): 5.0 min on 4 vCPUs (Intel Xeon 6975P-C).", "r²SCAN+SOC single point with band energies (24 atoms, 16 k-points, with a search for the band edges over many further k-points): 13 min on 16 vCPUs (Intel Xeon).", "Together these used 4.3 vCPU-hours."]}}